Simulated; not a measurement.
{"series": "cyclo[CCCH2CH2CCCH2CH]* → cyclo[CCCH2CH2CCCHCH]* + H*, on the clean faces of conductors", "what_changes": "the face", "about": "These values are gathered from the members' own records, and the series may have further members that aren't given here. A pair of members is compared in the methods that have both. The methods disagree on it if two put it in opposite orders, each by more than any stated margin, and it's otherwise too close to tell if one is within that margin. Signs are counted likewise. A percentage is null where the mean size is within the margin. Agreement between methods doesn't show that they're right.", "quantities": [{"quantity": "the reaction's energy, in eV", "methods_and_checks": ["Plane-wave PAW DFT. rev-vdW-DF2 made the structures and vibrations, from starts that learned potentials proposed, and r²SCAN+rVV10, optB88-vdW and RPBE are single points on those structures. optB88-vdW is close kin to rev-vdW-DF2, so their agreement shows little, and RPBE has no dispersion, so it binds large fragments too weakly. A star marks what is adsorbed. Each fragment is alone in its cell on a clean face, where a film that grows is crowded and rough. Energies are electronic, with no zero-point energy unless they say so. Against 9 binding energies of H, O and small molecules on Ru, Rh and Ir, derived from measurements, the mean absolute error was 0.33 eV (29% of the mean size) in rev-vdW-DF2, 0.49 (43%) in r²SCAN+rVV10, 0.33 (29%) in optB88-vdW and 0.29 (25%) in RPBE. In rev-vdW-DF2, all of them were too strong. RPBE's error is mostly that of NH₃ and two alkanes, which it binds too weakly or not at all. In rev-vdW-DF2, 7 differences between them of over 0.2 eV (0.61 on average) were 25% off, and 100% had the right sign. So rev-vdW-DF2 missed our pass mark (0.2 eV and 25%, with differences under 50% off and 85% right in sign). Trends between faces are barely tested. No measured case had a halogen, a precursor or a large ligand, or was on Mo or a compound."], "members": [{"member": "Ir(100)", "rev-vdW-DF2": -0.14, "r²SCAN+rVV10": -0.26, "optB88-vdW": -0.09, "RPBE": -0.09}, {"member": "Ru(0001)", "rev-vdW-DF2": -0.28, "r²SCAN+rVV10": -0.31, "optB88-vdW": -0.24, "RPBE": -0.24}], "agreement": {"margin": 0.05, "all methods but RPBE": {"on_each_member's_sign": {"agree": 2, "disagree": 0}, "on_each_pair's_order": {"agree": 0, "disagree": 0, "too_close_to_tell": 1}}, "all methods": {"on_each_member's_sign": {"agree": 2, "disagree": 0}, "on_each_pair's_order": {"agree": 0, "disagree": 0, "too_close_to_tell": 1}}, "r²SCAN+rVV10 against rev-vdW-DF2": {"on_each_member's_sign": {"agree": 2, "disagree": 0}, "on_each_pair's_order": {"agree": 0, "disagree": 0, "too_close_to_tell": 1}, "mean_difference": -0.075, "mean_absolute_difference_as_percent_of_the_mean_size": 35.7, "mean_absolute_difference_in_changes_between_members_as_percent_of_their_mean_size": 64.3}, "optB88-vdW against rev-vdW-DF2": {"on_each_member's_sign": {"agree": 2, "disagree": 0}, "on_each_pair's_order": {"agree": 1, "disagree": 0}, "mean_difference": 0.045, "mean_absolute_difference_as_percent_of_the_mean_size": 21.4, "mean_absolute_difference_in_changes_between_members_as_percent_of_their_mean_size": 7.1}, "RPBE against rev-vdW-DF2": {"on_each_member's_sign": {"agree": 2, "disagree": 0}, "on_each_pair's_order": {"agree": 1, "disagree": 0}, "mean_difference": 0.045, "mean_absolute_difference_as_percent_of_the_mean_size": 21.4, "mean_absolute_difference_in_changes_between_members_as_percent_of_their_mean_size": 7.1}}}, {"quantity": "the barrier, as the rise from the reactants to the highest of them, the top and the products, in eV", "methods_and_checks": ["Plane-wave PAW DFT. rev-vdW-DF2 made the structures and vibrations, from starts that learned potentials proposed, and r²SCAN+rVV10, optB88-vdW and RPBE are single points on those structures. optB88-vdW is close kin to rev-vdW-DF2, so their agreement shows little, and RPBE has no dispersion, so it binds large fragments too weakly. A star marks what is adsorbed. Each fragment is alone in its cell on a clean face, where a film that grows is crowded and rough. Energies are electronic, with no zero-point energy unless they say so. Against 15 barriers of small molecules on Ru, Rh, Ir and NiAl, derived from measurements (three are those of functionals that match molecular beams, one of them RPBE), the mean absolute error was 0.41 eV (46% of the mean size) in rev-vdW-DF2, 0.50 (55%) in r²SCAN+rVV10, 0.35 (39%) in optB88-vdW and 0.16 (18%) in RPBE. On average rev-vdW-DF2 put the 7 from the gas 0.56 eV (77%) too low, the 5 splittings on the surface 0.29 eV (31%) too low and the 3 recombinations 0.28 eV (22%) too high. In rev-vdW-DF2, 29 differences between them of over 0.2 eV (0.87 on average) were 58% off, and 86% had the right sign. So rev-vdW-DF2 missed our pass mark (0.2 eV and 25%, with differences under 50% off and 85% right in sign). RPBE met it. Trends between faces are barely tested. No measured case had a halogen, a precursor or a large ligand, or was on Mo or a silicide."], "members": [{"member": "Ir(100)", "rev-vdW-DF2": 1.13, "r²SCAN+rVV10": 1.06, "optB88-vdW": 1.18, "RPBE": 1.17}, {"member": "Ru(0001)", "rev-vdW-DF2": 0.69, "r²SCAN+rVV10": 0.66, "optB88-vdW": 0.84, "RPBE": 0.79}], "agreement": {"margin": 0.05, "all methods but RPBE": {"on_each_member's_sign": {"agree": 2, "disagree": 0}, "on_each_pair's_order": {"agree": 1, "disagree": 0}}, "all methods": {"on_each_member's_sign": {"agree": 2, "disagree": 0}, "on_each_pair's_order": {"agree": 1, "disagree": 0}}, "r²SCAN+rVV10 against rev-vdW-DF2": {"on_each_member's_sign": {"agree": 2, "disagree": 0}, "on_each_pair's_order": {"agree": 1, "disagree": 0}, "mean_difference": -0.05, "mean_absolute_difference_as_percent_of_the_mean_size": 5.5, "mean_absolute_difference_in_changes_between_members_as_percent_of_their_mean_size": 9.1}, "optB88-vdW against rev-vdW-DF2": {"on_each_member's_sign": {"agree": 2, "disagree": 0}, "on_each_pair's_order": {"agree": 1, "disagree": 0}, "mean_difference": 0.1, "mean_absolute_difference_as_percent_of_the_mean_size": 11.0, "mean_absolute_difference_in_changes_between_members_as_percent_of_their_mean_size": 22.7}, "RPBE against rev-vdW-DF2": {"on_each_member's_sign": {"agree": 2, "disagree": 0}, "on_each_pair's_order": {"agree": 1, "disagree": 0}, "mean_difference": 0.07, "mean_absolute_difference_as_percent_of_the_mean_size": 7.7, "mean_absolute_difference_in_changes_between_members_as_percent_of_their_mean_size": 13.6}}}]}